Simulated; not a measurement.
{"formula": "PdAu3Sn4", "space_group": "P2/c", "property": "electric field gradients and quadrupole couplings", "method": {"name": "r²SCAN", "program": "our DFT code", "known_error": "These runs use's own PAW data, which differ from the ground state's."}, "notes": ["The gradients are for atoms at rest. Vzz is the tensor's principal value of largest size. A coupling is the size of eQVzz/h, for the isotope's tabulated quadrupole moment Q (Stone, IAEA, INDC(NDS)-0833, 2021). A site's number counts its element's sites in the structure's order.", "Spin–orbit coupling is left out, which can move the gradients at and beside Au and Sn. In our tests it moved some heavy elements' by next to nothing, and Bi's in Bi₂Se₃ by over half."], "caution": "Some of these results are doubtful; see the notes after them.", "values": {"sites": {"Pd": {"Vzz_1e21_V_per_m2": 3.62, "asymmetry": 0.71, "isotope": "105Pd", "quadrupole_coupling_size_MHz": 57.7, "highest_NQR_line_MHz": 16.0}, "Au1": {"Vzz_1e21_V_per_m2": 13.2, "asymmetry": 0.94, "Vzz_axis": "at 76° to its shortest bond (to Sn)", "isotope": "197Au", "quadrupole_coupling_size_MHz": 175, "highest_NQR_line_MHz": 99.3}, "Au2": {"Vzz_1e21_V_per_m2": 12.7, "asymmetry": 0.42, "Vzz_axis": "at 72° to its shortest bond (to Sn)", "isotope": "197Au", "quadrupole_coupling_size_MHz": 167, "highest_NQR_line_MHz": 86.1}, "Au3": {"Vzz_1e21_V_per_m2": 14.3, "asymmetry": 0.45, "Vzz_axis": "at 81° to its shortest bond (to Sn)", "isotope": "197Au", "quadrupole_coupling_size_MHz": 189, "highest_NQR_line_MHz": 97.8}, "Sn1": {"Vzz_1e21_V_per_m2": 6.73, "asymmetry": 0.92}, "Sn2": {"Vzz_1e21_V_per_m2": -7.8, "asymmetry": 0.9}}}, "structure": {"cell": {"a": 6.95, "b": 7.165, "c": 7.281, "beta": 106.54}, "sites": [["Pd", "2e", 0, 0.1809, 0.25], ["Au", "2e", 0, 0.5767, 0.25], ["Au", "2f", 0.5, 0.3287, 0.25], ["Au", "2f", 0.5, 0.9291, 0.25], ["Sn", "4g", 0.1925, 0.1163, 0.9641], ["Sn", "4g", 0.2899, 0.3687, 0.5357]], "relaxed_in": "r²SCAN", "starting_structure": "a calculated one from the Alexandria database"}, "ground_state": {"method": "r²SCAN", "program": "our DFT code", "energy_above_hull_meV_per_atom": 76, "magnetic_order": "none"}, "notes_on_the_results": {"notes": ["At Au1, a coarser mesh of k-points changes the gradient by 9%.", "At Au2, a coarser mesh of k-points changes the gradient by 6%.", "At Au3, a coarser mesh of k-points changes the gradient by 6%.", "By Löwdin's projections in our DFT code, Au1's d orbitals hold 9.62 electrons, and dxy + dx²−y² − (dxz + dyz)/2 − dz² is −0.02, with z along the axis of Vzz; Au2's d orbitals hold 9.63 electrons, and dxy + dx²−y² − (dxz + dyz)/2 − dz² is −0.03, with z along the axis of Vzz; Au3's d orbitals hold 9.63 electrons, and dxy + dx²−y² − (dxz + dyz)/2 − dz² is −0.05, with z along the axis of Vzz. These counts move charge from anions to cations, so they compare only between sites with like neighbours, and to about 0.03 electron. A positive imbalance makes Vzz more positive, but uneven p orbitals, which aren't counted, often outweigh it.", "The gradient at Pd is what is left of large parts that cancel. In our repeats of gradients over 0.3 × 10²¹ V/m² that passed our other checks, our DFT code's and VASP's sizes differed by over a quarter at 3 of 36 sites of Pd.", "The gradient at Au1, Au2 and Au3 is less sure than the known error says. Those of linear gold(I) were 11 to 38% too small, and those of square-planar gold(III) up to 1.9 mm/s off, most of all where the measured one is near zero.", "At Pd, Sn1 and Sn2, a coarser mesh of k-points may change the gradient by up to a quarter, or by 0.04 × 10²¹ V/m² where it is small.", "Where the asymmetry is near 1, Vzz's sign and axis say little."]}, "run_times": {"this_property": ["Our DFT code, r²SCAN single point with electric field gradients (16 atoms, 540 k-points): 73 s on 16 vCPUs (Intel Xeon).", "Our DFT code, r²SCAN single point with electric field gradients on a coarser k-mesh as a check (16 atoms, 280 k-points): 76 s on 4 vCPUs (Intel Xeon).", "Our DFT code, r²SCAN single point (16 atoms, 280 k-points): 62 s on 16 vCPUs (Intel Xeon).", "Together these used 41 vCPU-minutes."]}}